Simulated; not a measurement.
{"formula": "LiZr2(PO4)3", "space_group": "R-3c", "property": "phonon spectrum", "method": {"name": "harmonic phonons by finite displacements in r²SCAN", "program": "Our DFT code for the forces and phonopy 4.13 for the interpolation, with our own scripts for the force constants and sums", "known_error": "In our tests of r²SCAN, 11 of 136 crystals with a measured structure had an imaginary mode, and in 7 crystals whose lowest mode was at 20i to 73i cm⁻¹, VASP's lay within 9 cm⁻¹ of it."}, "notes": ["The force constants are from frozen waves at 4 distinct wavevectors, on a superlattice that is at least 17 Å across.", "The LO–TO splitting is from Born charges and ε∞ found by perturbation theory in our DFT code with r²SCAN.", "The optical frequencies at Γ are without the shift of the longitudinal modes.", "The zone's boundary is listed only where a wave doubles the cell.", "The dispersion's lines are in the reciprocal axes of the conventional cell, and run from Γ up to the wave that doubles the primitive cell. A point with * is interpolated, which is least sure for the lowest branches, and can make a real mode imaginary. At ζ = 0 the longitudinal modes have their shift for that direction. Only the lowest and the highest modes are listed, and … stands for the rest.", "A negative frequency is an imaginary one.", "Wavevectors q are in the reciprocal axes of the conventional cell.", "The remaining notes are on the crystal's structure and ground state.", "A real form can lie above another if it is made at high pressure or temperature. DFT can also misrank two forms, as r²SCAN puts rutile above anatase, and hcp Co above bcc.", "The gap in r²SCAN is typically 20 to 30% too narrow, by our tests."], "caution": "Some of these results are doubtful; see the notes after them.", "values": {"has_imaginary_modes": true, "most_imaginary_frequency_cm-1": -112, "most_imaginary_at": "q = (0, 1/2, 1)", "highest_frequency_cm-1": 1244, "optical_frequencies_at_gamma_cm-1": [-110, -110, -93, -93, 86, 86, 92, 92, 97, 97, 101, 103, 129, 130, 136, 140, 151, 151, 155, 155, 166, 176, 176, 190, 190, 203, 208, 208, 213, 218, 227, 234, 234, 236, 252, 252, 256, 262, 262, 286, 298, 298, 299, 299, 304, 304, 327, 327, 332, 342, 358, 378, 378, 416, 416, 420, 424, 424, 424, 431, 434, 434, 459, 547, 547, 552, 552, 555, 559, 571, 571, 571, 577, 577, 586, 633, 640, 640, 656, 656, 671, 998, 998, 1003, 1003, 1008, 1008, 1010, 1010, 1017, 1023, 1023, 1025, 1025, 1037, 1044, 1049, 1054, 1054, 1057, 1057, 1073, 1189, 1202, 1208], "highest_longitudinal_frequency_at_gamma_cm-1": 1244, "frequencies_at_zone_boundary_cm-1": {"q = (0, 1/2, 1)": [-112, -111, -107, -93, 60, 61, 67, 75, 75, 92, 94, 97, 97, 102, 106, 107, 111, 122, 147, 151, 159, 164, 165, 170, 173, 185, 186, 198, 202, 207, 210, 212, 217, 223, 227, 232, 238, 259, 264, 266, 272, 282, 288, 292, 298, 305, 307, 314, 323, 324, 325, 330, 343, 344, 388, 395, 400, 413, 422, 426, 427, 430, 435, 435, 437, 449, 546, 553, 556, 557, 560, 567, 568, 569, 572, 573, 575, 588, 638, 648, 648, 653, 659, 666, 1000, 1000, 1002, 1006, 1007, 1008, 1010, 1011, 1016, 1027, 1030, 1032, 1033, 1037, 1046, 1053, 1053, 1053, 1059, 1061, 1161, 1200, 1204, 1224], "q = (0, 0, 3/2)": [-110, -110, -110, -110, 71, 71, 76, 76, 76, 76, 105, 105, 105, 105, 115, 115, 120, 120, 147, 147, 147, 147, 193, 193, 197, 197, 197, 197, 199, 199, 211, 211, 211, 211, 222, 222, 250, 250, 250, 250, 285, 285, 289, 289, 295, 295, 295, 295, 319, 319, 319, 319, 392, 392, 396, 396, 396, 396, 422, 422, 429, 429, 429, 429, 447, 447, 556, 556, 556, 556, 558, 558, 576, 576, 576, 576, 578, 578, 646, 646, 646, 646, 666, 666, 999, 999, 999, 999, 1007, 1007, 1007, 1007, 1027, 1027, 1027, 1027, 1037, 1037, 1053, 1053, 1056, 1056, 1056, 1056, 1164, 1164, 1230, 1230], "q = (1/2, 0, 1/2)": [-106, -106, -103, -103, 46, 46, 82, 82, 84, 84, 93, 93, 105, 105, 123, 123, 145, 145, 147, 147, 167, 167, 176, 176, 179, 179, 184, 184, 197, 197, 203, 203, 215, 215, 224, 224, 236, 236, 253, 253, 266, 266, 283, 283, 300, 300, 312, 312, 332, 332, 338, 338, 351, 351, 393, 393, 412, 412, 428, 428, 431, 431, 434, 434, 445, 445, 548, 548, 559, 559, 564, 564, 569, 569, 576, 576, 577, 577, 640, 640, 648, 648, 662, 662, 1000, 1000, 1003, 1003, 1005, 1005, 1015, 1015, 1023, 1023, 1026, 1026, 1040, 1040, 1045, 1045, 1055, 1055, 1063, 1063, 1189, 1189, 1208, 1208]}, "dispersion_cm-1": {"(ζ, 0, 0)": {"ζ = 0": [-110, -109, -93, -72, 0, 0, 0, 86, 86, 92, 92, 97, 97, 101, 103, 129, 130, 136, 140, "…", 1073, 1189, 1191, 1202, 1208], "ζ = 3/4*": [-110, -109, -108, -101, 65, 65, 68, 74, 85, 87, 90, 100, 103, 106, 118, "…", 1062, 1156, 1187, 1216, 1229], "ζ = 3/2": [-112, -111, -107, -93, 60, 61, 67, 75, 75, 92, 94, 97, 97, 102, 106, "…", 1061, 1161, 1200, 1204, 1224]}, "(ζ, ζ, 0)": {"ζ = 0": [-110, -109, -93, -72, 0, 0, 0, 86, 86, 92, 92, 97, 97, 101, 103, 129, 130, 136, 140, "…", 1073, 1189, 1191, 1202, 1208], "ζ = 1/3*": [-111, -106, -104, -99, 49, 54, 57, 60, 81, 89, 90, 94, 102, 108, 113, "…", 1063, 1177, 1197, 1201, 1217], "ζ = 1/2": [-112, -111, -107, -93, 60, 61, 67, 75, 75, 92, 94, 97, 97, 102, 106, "…", 1061, 1161, 1200, 1204, 1224]}, "(0, 0, ζ)": {"ζ = 0": [-110, -110, -93, -93, 0, 0, 0, 86, 86, 92, 92, 97, 97, 103, 129, 129, 136, 140, 151, 151, 154, 155, 155, 166, "…", 1073, 1108, 1202, 1208, 1244], "ζ = 3/4*": [-110, -110, -101, -101, 42, 42, 56, 85, 85, 90, 90, 104, 107, 110, 117, 117, 126, 132, 135, 135, 157, 157, 179, "…", 1064, 1128, 1193, 1216, 1241], "ζ = 9/8*": [-111, -111, -106, -106, 62, 62, 67, 82, 82, 84, 96, 96, 109, 111, 117, 117, 122, 128, 136, 136, 154, 154, 191, "…", 1058, 1146, 1181, 1223, 1236], "ζ = 3/2": [-110, -110, -110, -110, 71, 71, 76, 76, 76, 76, 105, 105, 105, 105, 115, 115, 120, 120, 147, 147, 147, 147, 193, 193, 197, 197, 197, 197, 199, 199, 211, 211, 211, 211, 222, 222, 250, 250, 250, 250, 285, 285, 289, 289, "…", 1037, 1037, 1053, 1053, 1056, 1056, 1056, 1056, 1164, 1164, 1230, 1230]}}, "density_of_states": {"bin_width_cm-1": 100, "percent_of_modes": [8, 15, 15, 10, 9, 11, 6, 0, 0, 1, 17, 2, 2], "percent_imaginary": 3.7}, "mean_frequency_cm-1": null, "zero_point_energy_meV_per_atom": null, "vibrational_entropy_J_per_K_mol_atoms": null, "isochoric_heat_capacity_J_per_K_mol_atoms": null}, "structure": {"cell": {"a": 8.852, "c": 21.896}, "sites": [["Li", "6b", 0, 0, 0], ["Zr", "12c", 0, 0, 0.1424], ["P", "18e", 0.2941, 0, 0.25], ["O", "36f", 0.0018, 0.1949, 0.307], ["O", "36f", 0.0205, 0.1906, 0.92]], "relaxed_in": "r²SCAN", "starting_structure": "a calculated one from the Materials Project"}, "ground_state": {"method": "r²SCAN", "program": "our DFT code", "energy_above_hull_meV_per_atom": 18, "magnetic_order": "none"}, "notes_on_the_results": {"notes": ["There are imaginary modes at 4 of the 4 wavevectors that were calculated. The lowest calculated mode is 112i cm⁻¹ at q = (0, 1/2, 1). It has 76% of its kinetic energy on Li and 19% on O, and moves the atoms mostly perpendicular to c. Li moves furthest. So the crystal would distort at 0 K, unless zero-point motion prevents it. Heat can make such a structure stable, which harmonic phonons can't show.", "The sums over the modes don't count as values, since they need every mode to be real. With every imaginary mode, which is 3.7% of all, taken as a real one of the same size, the sums over the zone give a mean frequency of 478 cm⁻¹, a zero-point energy of 88.9 meV per atom, and at 298 K an entropy of 17.7 and a heat capacity of 16.5 J/(K·mol of atoms). The lowest gap in the spectrum runs from 459 to 546 cm⁻¹.", "The remaining notes are on the crystal's structure and ground state.", "The crystal lies 18 meV per atom above another structure of this formula, a measured one (COD 1520927) in space group P2_1/c."]}, "run_times": {"this_property": ["Our DFT code, r²SCAN single point (36 atoms, 32 k-points): 24 s on 4 vCPUs (Intel Xeon).", "Our DFT code, r²SCAN single point, 85 runs: from 12 s (36 atoms, 32 k-points) to 46 s (72 atoms, 16 k-points) on 16 vCPUs, summing to 33 min.", "Our DFT code, r²SCAN DFPT permittivity and Born charges with their ground state (36 atoms, 3×3×3 k-mesh, further k-points of its own for the field's response): 16 s on 16 vCPUs (AMD EPYC).", "phonopy, phonon spectrum and thermal properties from given force constants (36 atoms): 12 s on 4 vCPUs (AMD EPYC).", "phonopy, phonon density of states from given force constants (36 atoms): 6 s on 4 vCPUs (AMD EPYC).", "phonopy, phonon dispersion from given force constants (36 atoms): 2 s on 4 vCPUs (AMD EPYC).", "Together these used 8.9 vCPU-hours."]}}